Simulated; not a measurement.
{"formula": "NiPd4", "space_group": "I4/mmm", "property": "relaxed structure and formation energy", "method": {"name": "r²SCAN", "program": "dft", "known_error": "On magnetic metals in our tests, it missed measured formation enthalpies by 0.08 eV per atom and volumes by 2% on average. Its competing phases and elements may have used one too. Put on one zero, their energies agreed within 0.13 meV per atom in nine of ten, but about one magnetic run in fifty ended in another state."}, "notes": ["A learned potential took the relaxation's first steps, and DFT finished it. No distortion of lower symmetry was looked for, except any that an order of spins or orbitals brings, so the crystal may be unstable against one.", "The hull is built from a list of measured and predicted phases of these elements, in the same method. Most of those were relaxed by a learned potential and then loosely by DFT, which in a few left the potential's cell as it was.", "In our tests the cohesive energies of 22 transition metals missed by 0.4 eV per atom on average, and a compound carries its elements' errors in proportion.", "The states at the Fermi level are averaged over about 0.1 eV.", "A label such as Pd1 counts that element's sites, in the structure's order.", "The formation energy is relative to ferromagnetic fcc Ni and fcc Pd (ferromagnetic in r²SCAN, unlike the real metal; the moments lower it by about 10 meV per atom).", "Our list of phases has no other structure of this formula, so none was compared.", "r²SCAN can give a metal moments that are too large, or that the real one lacks, and can choose the wrong order."], "values": {"formation_energy_eV_per_atom": -0.017, "energy_above_hull_meV_per_atom": 2, "cohesive_energy_eV_per_atom": 4.23, "band_gap_eV": 0.0, "states_at_fermi_level_per_eV_per_atom": 0.95, "unenhanced_sommerfeld_coefficient_mJ_per_K2_per_mol_of_atoms": 2.24, "density_g_per_cm3": 11.36, "volume_Å3_per_atom": 14.16, "magnetic_order": "ferromagnetic", "kind_of_order_is_decided_in_this_method": true, "net_moment_μB_per_formula_unit": 2.16, "dimensions_of_bonding": 3, "is_polar": false, "nearest_neighbours_Å": {"Ni–Pd": 2.57, "Pd–Pd": 2.75}, "neighbours": {"Ni": "8 Pd at 2.57 Å and 4 Ni at 2.75 Å [cuboctahedron]", "Pd1": "12 Pd (4 at 2.75, 4 at 2.79 and 4 at 2.80 Å) [cuboctahedron]", "Pd2": "4 Ni at 2.57 Å and 8 Pd (4 at 2.75 and 4 at 2.80 Å) [cuboctahedron]"}, "lowest_mixture_of_other_formulas": [{"formula": "NiPd3", "space_group": "P4/mmm", "share_of_atoms": 0.8, "formation_energy_eV_per_atom": -0.023, "structure_is_by_analogy": true}, {"formula": "Pd", "share_of_atoms": 0.2}], "energy_above_that_mixture_meV_per_atom": 2}, "structure": {"cell": {"a": 2.746, "c": 18.782}, "sites": [["Ni", "2a", 0, 0, 0], ["Pd", "4e", 0, 0, 0.1968], ["Pd", "4e", 0, 0, 0.4103]], "relaxed_in": "r²SCAN", "before_relaxation": {"source": "a calculated one from the Alexandria database", "space_group": "I4/mmm", "cell": {"a": 2.765, "c": 19.118}, "sites": [["Ni", "2a", 0, 0, 0], ["Pd", "4e", 0, 0, 0.1969], ["Pd", "4e", 0, 0, 0.4094]]}}, "notes_on_the_results": {"notes": ["The relaxed crystal is itself among the listed phases, one from Alexandria."]}, "run_times": {"relaxation_and_ground_state": ["The learned potential PET-OMat, first guess at the structure, which DFT may not use (5 atoms): 10 s on 4 vCPUs (Intel Xeon).", "r²SCAN single point, 13 runs: from 6 s (5 atoms, 128 k-points, spin-polarised) to 67 s (20 atoms, 400 k-points, spin-polarised) on 4 vCPUs, summing to 3.9 min.", "r²SCAN single point, 3 runs (spin-polarised, light settings): from 13 s (10 atoms, 400 k-points) to 29 s (20 atoms, 288 k-points) on 16 vCPUs, summing to 56 s.", "r²SCAN single point (20 atoms, 400 k-points, spin-polarised, light settings): 5 s on one H100 GPU.", "r²SCAN relaxation (5 atoms, 512 k-points, spin-polarised, 6 steps): 15 s on 4 vCPUs (AMD EPYC 9R45).", "r²SCAN single point (5 atoms, 675 k-points, spin-polarised, light settings): 11 s on 4 vCPUs (AMD EPYC 9R45).", "r²SCAN single point with band energies (5 atoms, 1,600 k-points, bands at 292 k-points, spin-polarised): 10 s on 16 vCPUs (AMD EPYC).", "Together these used 36 vCPU-minutes and 5 s of an H100."]}}